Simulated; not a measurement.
{"formula": "CaAl2", "space_group": "Fd-3m", "property": "the elastic constants, and the bulk, shear and Young's moduli", "method": {"name": "small strains, starting from the crystal as relaxed in revPBE+D3", "program": "our DFT code", "run_in": "revPBE+D3", "as_run": ["Our DFT code strained the relaxed crystal, in revPBE+D3."], "in_general": "The cell is strained slightly along each independent direction, its atoms are relaxed, and the elastic constants are read from the stresses, in the ground state's own method and magnetic order. The moduli are Hill's means for a dense polycrystal at 0 K. They say how a perfect crystal gives at first, and nothing of when it yields or breaks. Our DFT code, VASP or ABINIT gives the forces and stresses, and our own scripts fit the constants to them. Outside our DFT code they also relax the atoms, and they correct VASP's stress for its cutoff."}, "notes": ["Our DFT code strained the relaxed crystal, in revPBE+D3."], "structure": {"origin_choice": 2, "cell": {"a": 7.857}, "sites": [["Ca", "8a", 0.125, 0.125, 0.125], ["Al", "16d", 0.5, 0.5, 0.5]], "relaxed_in": "revPBE+D3", "starting_structure": "a measured one from the Crystallography Open Database"}, "values": {"bulk_modulus_in_GPa": 63, "shear_modulus_in_GPa": 49, "Young's_modulus_in_GPa": 117}, "notes_on_the_results": {"notes": ["Elastic constants in GPa (atoms relaxed under strains of about 2%): C₁₁ = 129, C₁₂ = 29.8, C₄₄ = 48.7.", "A polycrystal, by Hill's mean: bulk modulus 62.9 GPa, shear modulus 49.1 GPa, Young's modulus 117 GPa, Poisson's ratio 0.19."]}, "run_times": {"this_calculation": ["Our DFT code, revPBE+D3 relaxation in a fixed cell for the elastic constants, 2 runs (6 atoms, 12×12×12 k-mesh, 3 steps): 8 s each on 16 vCPUs (AMD EPYC)."]}}